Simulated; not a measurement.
{"material": "amorphous Hf₀.₆La₀.₄O₁.₅₄N₀.₁₇ on 4H-SiC", "family": "amorphous insulators on GaN and silicon carbide", "design": {"channel": "4H-SiC", "host": "Hf", "guest": "La", "share": 0.4, "nitrogen": 0.1}, "what": "one periodic stack of amorphous Hf₀.₆La₀.₄O₁.₅₄N₀.₁₇ and 4H-SiC(0001), with two interfaces", "formula": "Hf20La13C120H24N7O61Si120", "method": "Quenched from the melt with the learned potential PET-MAD, and partly relaxed in r²SCAN with the channel's inner planes held. The barriers use this stack's line-up, HSE06 edges for the channel, and dielectric-dependent PBE0 edges for the vibrating glass. The channel is two mirrored halves, whose backs are capped with hydrogen and face each other across a gap.", "check_against_measurements": {"summary": "Barriers for holes were compared with 18 photoemission values from three groups, mostly of simple oxides on GaN. A change of insulator within one group's values was 0.63 eV off, against 1.03 eV for predicting no change, but among the metal oxides alone it was hardly better than predicting no change. Barriers for electrons failed the same check (1.6 eV off, no better than no change), and oxynitrides, the interface's own dipole and the other properties are unchecked.", "properties": {"barrier for holes": {"bar": "missed, with an error in a change of 0.63 eV, where 0.5 was allowed and predicting no change gives 1.03", "least_change_taken_as_resolved": "0.65 eV"}}, "failed": {"barrier for electrons": "an error in a change of 1.63 eV, against a bar of 0.50 and 1.60 for predicting no change"}}, "known_limit": "Against 12 measured cases on GaN and SiC, ten of this method's conduction edges were within about 0.8 eV, as often high as low. MgO's was about 3 eV too low, and that of an oxide of Al and Ti 1.5 eV too high. So a change in the barrier for electrons between insulators was no better than predicting none.", "caveats": ["By our own rule, a cell is partly crystallised if its cations' strongest Bragg peak is over half a perfect crystal's. Glassy ones have 0.15 to 0.4 of it, and some lie between.", "The hybrid's gaps of these glasses can miss those of real films by about 2 eV either way. Silica's is 9.9 eV against a measured 8.9 (Afanas'ev and Stesmans, 2000), and MgO's barriers on GaN are 2.3 eV for holes and 0.1 for electrons, against a measured 1.2 and 2.8 (Supardan and colleagues, 2019)."], "against_photoemission": "This very pair wasn't compared. In the check's HfO₂ on 4H-SiC, the insulator's conduction edge over the channel's valence edge is 0.23 eV above one group's measured value, and the barrier for holes is 0.57 eV above one group's measured value. Nitrogen moves the valence edge, and this design may miss by another amount.", "quench_ps": 13.8, "partly_crystallised": false, "strongest_bragg_peak_of_the_cations": 0.354, "barriers_ev": {"electrons": 0.869, "holes": 0.832}, "r2scan_gap_at_one_k_point_ev": 1.959, "largest_force_left_ev_angstrom": 0.063, "structure_from_learned_potential": {"lattice_angstrom": [[9.228, 5.328, 0.0], [-9.228, 5.328, 0.0], [0.0, 0.0, 43.773]], "sites_fractional": [["Si", 0.9991, 0.5, 0.6269], ["Si", 0.1661, 0.8302, 0.6273], ["Si", 0.0005, 0.9993, 0.6257], ["Si", 0.1689, 0.3349, 0.6275], ["Si", 0.3348, 0.6664, 0.6253], ["Si", 0.3319, 0.1655, 0.6269], ["Si", 0.5001, 0.5008, 0.626], ["Si", 0.6683, 0.8327, 0.6271], ["Si", 0.5004, 0.0002, 0.6272], ["Si", 0.6622, 0.3299, 0.6264], ["Si", 0.8338, 0.6657, 0.6226], ["Si", 0.8362, 0.1697, 0.6287], ["C", 0.1657, 0.6653, 0.6116], ["C", 0.3326, 0.999, 0.6124], ["C", 0.1673, 0.1678, 0.6124], ["C", 0.3335, 0.4985, 0.6112], ["C", 0.5029, 0.8349, 0.6118], ["C", 0.4981, 0.3326, 0.612], ["C", 0.6653, 0.667, 0.611], ["C", 0.8335, 0.0011, 0.6127], ["C", 0.6676, 0.1661, 0.6122], ["C", 0.831, 0.4956, 0.6111], ["C", 0.0031, 0.8345, 0.6111], ["C", 0.0019, 0.3337, 0.6127], ["Si", 0.1662, 0.6664, 0.5688], ["Si", 0.3333, 0.9997, 0.5691], ["Si", 0.1664, 0.1667, 0.5689], ["Si", 0.333, 0.4994, 0.5686], ["Si", 0.5009, 0.8341, 0.5689], ["Si", 0.4996, 0.333, 0.5688], ["Si", 0.6656, 0.6669, 0.5683], ["Si", 0.8334, 0.0004, 0.5691], ["Si", 0.667, 0.1664, 0.5692], ["Si", 0.8328, 0.4984, 0.5684], ["Si", 0.0013, 0.8343, 0.5683], ["Si", 0.0003, 0.3334, 0.5693], ["C", 0.1667, 0.5, 0.5543], ["C", 0.3333, 0.8333, 0.5543], ["C", 0.1667, 1.0, 0.5543], ["C", 0.3333, 0.3333, 0.5543], ["C", 0.5, 0.6667, 0.5543], ["C", 0.5, 0.1667, 0.5543], ["C", 0.6667, 0.5, 0.5543], ["C", 0.8333, 0.8333, 0.5543], ["C", 0.6667, 1.0, 0.5543], ["C", 0.8333, 0.3333, 0.5543], ["C", 0.0, 0.6667, 0.5543], ["C", 0.0, 0.1667, 0.5543], ["Si", 0.1667, 0.5, 0.511], ["Si", 0.3333, 0.8333, 0.511], ["Si", 0.1667, 1.0, 0.511], ["Si", 0.3333, 0.3333, 0.511], ["Si", 0.5, 0.6667, 0.511], ["Si", 0.5, 0.1667, 0.511], ["Si", 0.6667, 0.5, 0.511], ["Si", 0.8333, 0.8333, 0.511], ["Si", 0.6667, 1.0, 0.511], ["Si", 0.8333, 0.3333, 0.511], ["Si", 0.0, 0.6667, 0.511], ["Si", 0.0, 0.1667, 0.511], ["C", 0.1667, 0.6667, 0.4966], ["C", 0.3333, 0.0, 0.4966], ["C", 0.1667, 0.1667, 0.4966], ["C", 0.3333, 0.5, 0.4966], ["C", 0.5, 0.8333, 0.4966], ["C", 0.5, 0.3333, 0.4966], ["C", 0.6667, 0.6667, 0.4966], ["C", 0.8333, 0.0, 0.4966], ["C", 0.6667, 0.1667, 0.4966], ["C", 0.8333, 0.5, 0.4966], ["C", 0.0, 0.8333, 0.4966], ["C", 0.0, 0.3333, 0.4966], ["Si", 0.1667, 0.6667, 0.4535], ["Si", 0.3333, 0.0, 0.4535], ["Si", 0.1667, 0.1667, 0.4535], ["Si", 0.3333, 0.5, 0.4535], ["Si", 0.5, 0.8333, 0.4535], ["Si", 0.5, 0.3333, 0.4535], ["Si", 0.6667, 0.6667, 0.4535], ["Si", 0.8333, 0.0, 0.4535], ["Si", 0.6667, 0.1667, 0.4535], ["Si", 0.8333, 0.5, 0.4535], ["Si", 0.0, 0.8333, 0.4535], ["Si", 0.0, 0.3333, 0.4535], ["C", 1.0, 0.5, 0.4392], ["C", 0.1667, 0.8333, 0.4392], ["C", 0.0, 0.0, 0.4392], ["C", 0.1667, 0.3333, 0.4392], ["C", 0.3333, 0.6667, 0.4392], ["C", 0.3333, 0.1667, 0.4392], ["C", 0.5, 0.5, 0.4392], ["C", 0.6667, 0.8333, 0.4392], ["C", 0.5, 1.0, 0.4392], ["C", 0.6667, 0.3333, 0.4392], ["C", 0.8333, 0.6667, 0.4392], ["C", 0.8333, 0.1667, 0.4392], ["Si", 1.0, 0.5, 0.396], ["Si", 0.1667, 0.8333, 0.396], ["Si", 0.0, 0.0, 0.396], ["Si", 0.1667, 0.3333, 0.396], ["Si", 0.3333, 0.6667, 0.396], ["Si", 0.3333, 0.1667, 0.396], ["Si", 0.5, 0.5, 0.396], ["Si", 0.6667, 0.8333, 0.396], ["Si", 0.5, 1.0, 0.396], ["Si", 0.6667, 0.3333, 0.396], ["Si", 0.8333, 0.6667, 0.396], ["Si", 0.8333, 0.1667, 0.396], ["C", 0.1667, 0.6667, 0.3816], ["C", 0.3333, 0.0, 0.3816], ["C", 0.1667, 0.1667, 0.3816], ["C", 0.3333, 0.5, 0.3816], ["C", 0.5, 0.8333, 0.3816], ["C", 0.5, 0.3333, 0.3816], ["C", 0.6667, 0.6667, 0.3816], ["C", 0.8333, 0.0, 0.3816], ["C", 0.6667, 0.1667, 0.3816], ["C", 0.8333, 0.5, 0.3816], ["C", 0.0, 0.8333, 0.3816], ["C", 0.0, 0.3333, 0.3816], ["H", 0.1667, 0.6667, 0.3571], ["H", 0.3333, 0.0, 0.3571], ["H", 0.1667, 0.1667, 0.3571], ["H", 0.3333, 0.5, 0.3571], ["H", 0.5, 0.8333, 0.3571], ["H", 0.5, 0.3333, 0.3571], ["H", 0.6667, 0.6667, 0.3571], ["H", 0.8333, 0.0, 0.3571], ["H", 0.6667, 0.1667, 0.3571], ["H", 0.8333, 0.5, 0.3571], ["H", 0.0, 0.8333, 0.3571], ["H", 0.0, 0.3333, 0.3571], ["Si", 0.9978, 0.5022, 0.0012], ["Si", 0.1647, 0.8321, 0.0008], ["Si", 0.9958, 0.9994, 0.9993], ["Si", 0.1649, 0.3351, 0.0007], ["Si", 0.3323, 0.6666, 0.0015], ["Si", 0.3322, 0.1693, 0.9976], ["Si", 0.4988, 0.5019, 0.9997], ["Si", 0.6676, 0.8357, 0.0001], ["Si", 0.499, 0.0022, 0.0012], ["Si", 0.667, 0.334, 0.0005], ["Si", 0.8304, 0.6689, 0.998], ["Si", 0.8297, 0.1681, 0.0001], ["C", 0.1661, 0.6666, 0.0151], ["C", 0.3311, 0.0021, 0.0136], ["C", 0.1646, 0.1667, 0.013], ["C", 0.3324, 0.5, 0.0148], ["C", 0.4999, 0.8341, 0.0142], ["C", 0.4984, 0.3344, 0.0134], ["C", 0.6654, 0.6683, 0.0138], ["C", 0.8319, 0.0016, 0.0142], ["C", 0.6652, 0.1676, 0.0153], ["C", 0.8323, 0.5035, 0.014], ["C", 0.9977, 0.8339, 0.0137], ["C", 0.9977, 0.3346, 0.0142], ["Si", 0.1665, 0.6666, 0.0581], ["Si", 0.3329, 0.0009, 0.0573], ["Si", 0.1665, 0.1663, 0.057], ["Si", 0.3334, 0.4998, 0.0578], ["Si", 0.5003, 0.8335, 0.0577], ["Si", 0.4994, 0.3332, 0.0571], ["Si", 0.6667, 0.6669, 0.0573], ["Si", 0.8331, 0.0001, 0.0575], ["Si", 0.6665, 0.1669, 0.0579], ["Si", 0.8331, 0.501, 0.0574], ["Si", 0.9992, 0.8334, 0.0572], ["Si", 0.9994, 0.3334, 0.0576], ["C", 0.1667, 0.5, 0.0718], ["C", 0.3333, 0.8333, 0.0718], ["C", 0.1667, 1.0, 0.0718], ["C", 0.3333, 0.3333, 0.0718], ["C", 0.5, 0.6667, 0.0718], ["C", 0.5, 0.1667, 0.0718], ["C", 0.6667, 0.5, 0.0718], ["C", 0.8333, 0.8333, 0.0718], ["C", 0.6667, 1.0, 0.0718], ["C", 0.8333, 0.3333, 0.0718], ["C", 0.0, 0.6667, 0.0718], ["C", 0.0, 0.1667, 0.0718], ["Si", 0.1667, 0.5, 0.115], ["Si", 0.3333, 0.8333, 0.115], ["Si", 0.1667, 1.0, 0.115], ["Si", 0.3333, 0.3333, 0.115], ["Si", 0.5, 0.6667, 0.115], ["Si", 0.5, 0.1667, 0.115], ["Si", 0.6667, 0.5, 0.115], ["Si", 0.8333, 0.8333, 0.115], ["Si", 0.6667, 1.0, 0.115], ["Si", 0.8333, 0.3333, 0.115], ["Si", 0.0, 0.6667, 0.115], ["Si", 0.0, 0.1667, 0.115], ["C", 0.1667, 0.6667, 0.1295], ["C", 0.3333, 0.0, 0.1295], ["C", 0.1667, 0.1667, 0.1295], ["C", 0.3333, 0.5, 0.1295], ["C", 0.5, 0.8333, 0.1295], ["C", 0.5, 0.3333, 0.1295], ["C", 0.6667, 0.6667, 0.1295], ["C", 0.8333, 0.0, 0.1295], ["C", 0.6667, 0.1667, 0.1295], ["C", 0.8333, 0.5, 0.1295], ["C", 0.0, 0.8333, 0.1295], ["C", 0.0, 0.3333, 0.1295], ["Si", 0.1667, 0.6667, 0.1726], ["Si", 0.3333, 0.0, 0.1726], ["Si", 0.1667, 0.1667, 0.1726], ["Si", 0.3333, 0.5, 0.1726], ["Si", 0.5, 0.8333, 0.1726], ["Si", 0.5, 0.3333, 0.1726], ["Si", 0.6667, 0.6667, 0.1726], ["Si", 0.8333, 0.0, 0.1726], ["Si", 0.6667, 0.1667, 0.1726], ["Si", 0.8333, 0.5, 0.1726], ["Si", 0.0, 0.8333, 0.1726], ["Si", 0.0, 0.3333, 0.1726], ["C", 1.0, 0.5, 0.1868], ["C", 0.1667, 0.8333, 0.1868], ["C", 0.0, 0.0, 0.1868], ["C", 0.1667, 0.3333, 0.1868], ["C", 0.3333, 0.6667, 0.1868], ["C", 0.3333, 0.1667, 0.1868], ["C", 0.5, 0.5, 0.1868], ["C", 0.6667, 0.8333, 0.1868], ["C", 0.5, 1.0, 0.1868], ["C", 0.6667, 0.3333, 0.1868], ["C", 0.8333, 0.6667, 0.1868], ["C", 0.8333, 0.1667, 0.1868], ["Si", 1.0, 0.5, 0.2301], ["Si", 0.1667, 0.8333, 0.2301], ["Si", 0.0, 0.0, 0.2301], ["Si", 0.1667, 0.3333, 0.2301], ["Si", 0.3333, 0.6667, 0.2301], ["Si", 0.3333, 0.1667, 0.2301], ["Si", 0.5, 0.5, 0.2301], ["Si", 0.6667, 0.8333, 0.2301], ["Si", 0.5, 1.0, 0.2301], ["Si", 0.6667, 0.3333, 0.2301], ["Si", 0.8333, 0.6667, 0.2301], ["Si", 0.8333, 0.1667, 0.2301], ["C", 0.1667, 0.6667, 0.2445], ["C", 0.3333, 0.0, 0.2445], ["C", 0.1667, 0.1667, 0.2445], ["C", 0.3333, 0.5, 0.2445], ["C", 0.5, 0.8333, 0.2445], ["C", 0.5, 0.3333, 0.2445], ["C", 0.6667, 0.6667, 0.2445], ["C", 0.8333, 0.0, 0.2445], ["C", 0.6667, 0.1667, 0.2445], ["C", 0.8333, 0.5, 0.2445], ["C", 0.0, 0.8333, 0.2445], ["C", 0.0, 0.3333, 0.2445], ["H", 0.1667, 0.6667, 0.2689], ["H", 0.3333, 0.0, 0.2689], ["H", 0.1667, 0.1667, 0.2689], ["H", 0.3333, 0.5, 0.2689], ["H", 0.5, 0.8333, 0.2689], ["H", 0.5, 0.3333, 0.2689], ["H", 0.6667, 0.6667, 0.2689], ["H", 0.8333, 0.0, 0.2689], ["H", 0.6667, 0.1667, 0.2689], ["H", 0.8333, 0.5, 0.2689], ["H", 0.0, 0.8333, 0.2689], ["H", 0.0, 0.3333, 0.2689], ["La", 0.596, 0.399, 0.9253], ["O", 0.3054, 0.9794, 0.7178], ["O", 0.1246, 0.5862, 0.8409], ["La", 0.318, 0.9903, 0.9262], ["O", 0.1712, 0.6525, 0.7765], ["Hf", 0.8385, 0.8423, 0.9285], ["Hf", 0.6604, 0.0548, 0.9321], ["O", 0.8191, 0.0331, 0.7265], ["O", 0.6733, 0.3328, 0.9636], ["O", 0.1719, 0.327, 0.8102], ["N", 0.8732, 0.8635, 0.8798], ["O", 0.9493, 0.4169, 0.73], ["O", 0.5037, 0.5118, 0.6637], ["Hf", 0.3311, 0.8213, 0.6898], ["O", 0.9971, 0.7561, 0.8459], ["N", 0.3391, 0.6675, 0.6635], ["La", 0.328, 0.7256, 0.8703], ["N", 0.8366, 0.1749, 0.6678], ["Hf", 0.1088, 0.9682, 0.8641], ["O", 0.1683, 0.8208, 0.6647], ["Hf", 0.9916, 0.6703, 0.9342], ["O", 0.6546, 0.1761, 0.7152], ["O", 0.0717, 0.0664, 0.7635], ["O", 0.2548, 0.3732, 0.7288], ["O", 0.0069, 0.5145, 0.9628], ["Hf", 0.028, 0.1202, 0.8055], ["O", 0.3317, 0.5344, 0.9082], ["O", 0.0296, 0.1304, 0.8574], ["O", 0.5053, 0.8527, 0.9142], ["O", 0.8133, 0.0214, 0.9113], ["Hf", 0.8285, 0.3543, 0.6926], ["La", 0.0156, 0.6765, 0.7259], ["O", 0.5808, 0.8775, 0.8476], ["O", 0.6497, 0.6562, 0.9085], ["O", 0.8336, 0.9418, 0.8177], ["O", 0.6796, 0.8372, 0.6653], ["O", 0.8193, 0.1647, 0.963], ["O", 0.4451, 0.268, 0.7324], ["Hf", 0.1588, 0.4998, 0.9348], ["Hf", 0.7945, 0.664, 0.8656], ["O", 0.4994, 0.5128, 0.9619], ["Hf", 0.6463, 0.4289, 0.8067], ["O", 0.1457, 0.6505, 0.9095], ["Hf", 0.4982, 0.6747, 0.9336], ["La", 0.3303, 0.3488, 0.8455], ["O", 0.3301, 0.1721, 0.9598], ["O", 0.5788, 0.1574, 0.9081], ["O", 0.4023, 0.9297, 0.7823], ["La", 0.5312, 0.1148, 0.8498], ["O", 0.2607, 0.6455, 0.7213], ["Hf", 0.8036, 0.9986, 0.8606], ["Hf", 0.4653, 0.1614, 0.6961], ["N", 0.8928, 0.8168, 0.7153], ["La", 0.8156, 0.8196, 0.7647], ["O", 0.5958, 0.2163, 0.8], ["Hf", 0.7198, 0.6533, 0.6936], ["Hf", 0.457, 0.4493, 0.7532], ["Hf", 0.3919, 0.7617, 0.7596], ["La", 0.0331, 0.0787, 0.7056], ["Hf", 0.6776, 0.0011, 0.6919], ["O", 0.6699, 0.8374, 0.9612], ["O", 0.7693, 0.1697, 0.8578], ["O", 0.9112, 0.2016, 0.786], ["O", 0.0508, 0.8674, 0.9153], ["N", 0.8324, 0.6774, 0.9586], ["O", 0.8401, 0.5435, 0.8985], ["O", 0.9845, 0.4951, 0.6639], ["O", 0.3326, 0.6567, 0.9636], ["O", 0.2899, 0.9347, 0.8701], ["La", 0.0918, 0.1738, 0.9224], ["O", 0.78, 0.5143, 0.7087], ["O", 0.6458, 0.316, 0.664], ["O", 0.8591, 0.4802, 0.8141], ["O", 0.1901, 0.0628, 0.823], ["O", 0.1854, 0.3405, 0.6651], ["O", 0.5286, 0.6012, 0.7184], ["O", 0.6655, 0.5443, 0.7674], ["O", 0.1635, 0.3451, 0.9631], ["La", 0.3112, 0.0801, 0.7721], ["N", 0.6745, 0.6264, 0.8277], ["O", 0.3906, 0.5858, 0.842], ["O", 0.4016, 0.5868, 0.7781], ["O", 0.8374, 0.6698, 0.6586], ["O", 0.5012, 0.0023, 0.9639], ["O", 0.5762, 0.3542, 0.8531], ["O", 0.0315, 0.3439, 0.9065], ["O", 0.5064, 0.883, 0.7226], ["O", 0.2537, 0.15, 0.8912], ["Hf", 0.5583, 0.7209, 0.8172], ["O", 0.6037, 0.8473, 0.7782], ["La", 0.6864, 0.1029, 0.7668], ["La", 0.9318, 0.4082, 0.866], ["La", 0.1129, 0.4143, 0.7651], ["O", 0.3317, 0.1673, 0.6643], ["O", 0.1618, 0.8166, 0.9636], ["O", 0.4266, 0.3372, 0.7944], ["Hf", 0.0404, 0.6636, 0.8089], ["Hf", 0.3375, 0.5134, 0.6909], ["N", 0.4965, 0.9981, 0.6666], ["O", 0.9953, 0.7612, 0.7747], ["O", 0.98, 0.9945, 0.9615]]}, "structure_after_r2scan": {"lattice_angstrom": [[9.228, 5.328, 0.0], [-9.228, 5.328, 0.0], [0.0, 0.0, 43.773]], "sites_fractional": [["Si", 0.9994, 0.5008, 0.6269], ["Si", 0.1692, 0.8305, 0.6274], ["Si", 0.9997, 0.9986, 0.6179], ["Si", 0.1692, 0.3374, 0.6277], ["Si", 0.3351, 0.666, 0.6253], ["Si", 0.3337, 0.1649, 0.6272], ["Si", 0.5003, 0.5008, 0.6262], ["Si", 0.6673, 0.8309, 0.6269], ["Si", 0.5017, 0.0002, 0.6273], ["Si", 0.6623, 0.3297, 0.6265], ["Si", 0.8323, 0.6644, 0.6231], ["Si", 0.8368, 0.1722, 0.6286], ["C", 0.1661, 0.6656, 0.6116], ["C", 0.3335, 0.9993, 0.6125], ["C", 0.1675, 0.1677, 0.6129], ["C", 0.334, 0.4985, 0.6112], ["C", 0.5034, 0.8347, 0.6119], ["C", 0.4979, 0.3324, 0.6122], ["C", 0.6659, 0.6667, 0.611], ["C", 0.833, 0.0009, 0.6125], ["C", 0.6681, 0.1665, 0.6122], ["C", 0.831, 0.4964, 0.6114], ["C", 0.0035, 0.8333, 0.6112], ["C", 0.0026, 0.3347, 0.6127], ["Si", 0.1666, 0.6663, 0.5689], ["Si", 0.334, 0.9997, 0.5692], ["Si", 0.1675, 0.1677, 0.5681], ["Si", 0.3331, 0.4998, 0.5687], ["Si", 0.5007, 0.8336, 0.569], ["Si", 0.4999, 0.3329, 0.569], ["Si", 0.6651, 0.6661, 0.5684], ["Si", 0.8322, 0.0003, 0.5682], ["Si", 0.667, 0.1669, 0.5693], ["Si", 0.8322, 0.498, 0.5686], ["Si", 0.0014, 0.8331, 0.5675], ["Si", 0.0006, 0.3342, 0.5694], ["C", 0.1667, 0.5, 0.5543], ["C", 0.3333, 0.8333, 0.5543], ["C", 0.1667, 1.0, 0.5543], ["C", 0.3333, 0.3333, 0.5543], ["C", 0.5, 0.6667, 0.5543], ["C", 0.5, 0.1667, 0.5543], ["C", 0.6667, 0.5, 0.5543], ["C", 0.8333, 0.8333, 0.5543], ["C", 0.6667, 1.0, 0.5543], ["C", 0.8333, 0.3333, 0.5543], ["C", 0.0, 0.6667, 0.5543], ["C", 0.0, 0.1667, 0.5543], ["Si", 0.1667, 0.5, 0.511], ["Si", 0.3333, 0.8333, 0.511], ["Si", 0.1667, 1.0, 0.511], ["Si", 0.3333, 0.3333, 0.511], ["Si", 0.5, 0.6667, 0.511], ["Si", 0.5, 0.1667, 0.511], ["Si", 0.6667, 0.5, 0.511], ["Si", 0.8333, 0.8333, 0.511], ["Si", 0.6667, 1.0, 0.511], ["Si", 0.8333, 0.3333, 0.511], ["Si", 0.0, 0.6667, 0.511], ["Si", 0.0, 0.1667, 0.511], ["C", 0.1667, 0.6667, 0.4966], ["C", 0.3333, 0.0, 0.4966], ["C", 0.1667, 0.1667, 0.4966], ["C", 0.3333, 0.5, 0.4966], ["C", 0.5, 0.8333, 0.4966], ["C", 0.5, 0.3333, 0.4966], ["C", 0.6667, 0.6667, 0.4966], ["C", 0.8333, 0.0, 0.4966], ["C", 0.6667, 0.1667, 0.4966], ["C", 0.8333, 0.5, 0.4966], ["C", 0.0, 0.8333, 0.4966], ["C", 0.0, 0.3333, 0.4966], ["Si", 0.1667, 0.6667, 0.4535], ["Si", 0.3333, 0.0, 0.4535], ["Si", 0.1667, 0.1667, 0.4535], ["Si", 0.3333, 0.5, 0.4535], ["Si", 0.5, 0.8333, 0.4535], ["Si", 0.5, 0.3333, 0.4535], ["Si", 0.6667, 0.6667, 0.4535], ["Si", 0.8333, 0.0, 0.4535], ["Si", 0.6667, 0.1667, 0.4535], ["Si", 0.8333, 0.5, 0.4535], ["Si", 0.0, 0.8333, 0.4535], ["Si", 0.0, 0.3333, 0.4535], ["C", 1.0, 0.5, 0.4392], ["C", 0.1667, 0.8333, 0.4392], ["C", 0.0, 0.0, 0.4392], ["C", 0.1667, 0.3333, 0.4392], ["C", 0.3333, 0.6667, 0.4392], ["C", 0.3333, 0.1667, 0.4392], ["C", 0.5, 0.5, 0.4392], ["C", 0.6667, 0.8333, 0.4392], ["C", 0.5, 1.0, 0.4392], ["C", 0.6667, 0.3333, 0.4392], ["C", 0.8333, 0.6667, 0.4392], ["C", 0.8333, 0.1667, 0.4392], ["Si", 1.0, 0.5, 0.396], ["Si", 0.1667, 0.8333, 0.396], ["Si", 0.0, 0.0, 0.396], ["Si", 0.1667, 0.3333, 0.396], ["Si", 0.3333, 0.6667, 0.396], ["Si", 0.3333, 0.1667, 0.396], ["Si", 0.5, 0.5, 0.396], ["Si", 0.6667, 0.8333, 0.396], ["Si", 0.5, 1.0, 0.396], ["Si", 0.6667, 0.3333, 0.396], ["Si", 0.8333, 0.6667, 0.396], ["Si", 0.8333, 0.1667, 0.396], ["C", 0.1667, 0.6667, 0.3816], ["C", 0.3333, 0.0, 0.3816], ["C", 0.1667, 0.1667, 0.3816], ["C", 0.3333, 0.5, 0.3816], ["C", 0.5, 0.8333, 0.3816], ["C", 0.5, 0.3333, 0.3816], ["C", 0.6667, 0.6667, 0.3816], ["C", 0.8333, 0.0, 0.3816], ["C", 0.6667, 0.1667, 0.3816], ["C", 0.8333, 0.5, 0.3816], ["C", 0.0, 0.8333, 0.3816], ["C", 0.0, 0.3333, 0.3816], ["H", 0.1667, 0.6667, 0.3571], ["H", 0.3333, 0.0, 0.3571], ["H", 0.1667, 0.1667, 0.3571], ["H", 0.3333, 0.5, 0.3571], ["H", 0.5, 0.8333, 0.3571], ["H", 0.5, 0.3333, 0.3571], ["H", 0.6667, 0.6667, 0.3571], ["H", 0.8333, 0.0, 0.3571], ["H", 0.6667, 0.1667, 0.3571], ["H", 0.8333, 0.5, 0.3571], ["H", 0.0, 0.8333, 0.3571], ["H", 0.0, 0.3333, 0.3571], ["Si", 0.9984, 0.501, 0.0012], ["Si", 0.1662, 0.8315, 0.0008], ["Si", 0.9961, 0.9981, 0.9994], ["Si", 0.1652, 0.3334, 0.001], ["Si", 0.3324, 0.6649, 0.0015], ["Si", 0.332, 0.1678, 0.9978], ["Si", 0.4993, 0.5002, 0.9998], ["Si", 0.668, 0.8344, 0.0002], ["Si", 0.4999, 0.001, 0.0013], ["Si", 0.6671, 0.3325, 0.0004], ["Si", 0.8318, 0.6674, 0.9979], ["Si", 0.8304, 0.1666, 0.0003], ["C", 0.1666, 0.6658, 0.0152], ["C", 0.3322, 0.001, 0.0137], ["C", 0.1646, 0.1654, 0.0133], ["C", 0.3329, 0.4987, 0.0149], ["C", 0.5001, 0.8328, 0.0142], ["C", 0.4987, 0.333, 0.0135], ["C", 0.6662, 0.6671, 0.0138], ["C", 0.8323, 0.0003, 0.0144], ["C", 0.6656, 0.1665, 0.0153], ["C", 0.8327, 0.5017, 0.0141], ["C", 0.999, 0.8332, 0.0137], ["C", 0.9982, 0.3336, 0.0143], ["Si", 0.1666, 0.6664, 0.0579], ["Si", 0.333, 0.0007, 0.0572], ["Si", 0.1664, 0.166, 0.057], ["Si", 0.3334, 0.4995, 0.0578], ["Si", 0.5003, 0.8331, 0.0576], ["Si", 0.4993, 0.333, 0.057], ["Si", 0.667, 0.6667, 0.0571], ["Si", 0.833, 0.9998, 0.0575], ["Si", 0.6665, 0.1667, 0.0578], ["Si", 0.8332, 0.5007, 0.0573], ["Si", 0.9994, 0.8331, 0.0571], ["Si", 0.9993, 0.3332, 0.0575], ["C", 0.1667, 0.5, 0.0718], ["C", 0.3333, 0.8333, 0.0718], ["C", 0.1667, 1.0, 0.0718], ["C", 0.3333, 0.3333, 0.0718], ["C", 0.5, 0.6667, 0.0718], ["C", 0.5, 0.1667, 0.0718], ["C", 0.6667, 0.5, 0.0718], ["C", 0.8333, 0.8333, 0.0718], ["C", 0.6667, 1.0, 0.0718], ["C", 0.8333, 0.3333, 0.0718], ["C", 0.0, 0.6667, 0.0718], ["C", 0.0, 0.1667, 0.0718], ["Si", 0.1667, 0.5, 0.115], ["Si", 0.3333, 0.8333, 0.115], ["Si", 0.1667, 1.0, 0.115], ["Si", 0.3333, 0.3333, 0.115], ["Si", 0.5, 0.6667, 0.115], ["Si", 0.5, 0.1667, 0.115], ["Si", 0.6667, 0.5, 0.115], ["Si", 0.8333, 0.8333, 0.115], ["Si", 0.6667, 1.0, 0.115], ["Si", 0.8333, 0.3333, 0.115], ["Si", 0.0, 0.6667, 0.115], ["Si", 0.0, 0.1667, 0.115], ["C", 0.1667, 0.6667, 0.1295], ["C", 0.3333, 0.0, 0.1295], ["C", 0.1667, 0.1667, 0.1295], ["C", 0.3333, 0.5, 0.1295], ["C", 0.5, 0.8333, 0.1295], ["C", 0.5, 0.3333, 0.1295], ["C", 0.6667, 0.6667, 0.1295], ["C", 0.8333, 0.0, 0.1295], ["C", 0.6667, 0.1667, 0.1295], ["C", 0.8333, 0.5, 0.1295], ["C", 0.0, 0.8333, 0.1295], ["C", 0.0, 0.3333, 0.1295], ["Si", 0.1667, 0.6667, 0.1726], ["Si", 0.3333, 0.0, 0.1726], ["Si", 0.1667, 0.1667, 0.1726], ["Si", 0.3333, 0.5, 0.1726], ["Si", 0.5, 0.8333, 0.1726], ["Si", 0.5, 0.3333, 0.1726], ["Si", 0.6667, 0.6667, 0.1726], ["Si", 0.8333, 0.0, 0.1726], ["Si", 0.6667, 0.1667, 0.1726], ["Si", 0.8333, 0.5, 0.1726], ["Si", 0.0, 0.8333, 0.1726], ["Si", 0.0, 0.3333, 0.1726], ["C", 1.0, 0.5, 0.1868], ["C", 0.1667, 0.8333, 0.1868], ["C", 0.0, 0.0, 0.1868], ["C", 0.1667, 0.3333, 0.1868], ["C", 0.3333, 0.6667, 0.1868], ["C", 0.3333, 0.1667, 0.1868], ["C", 0.5, 0.5, 0.1868], ["C", 0.6667, 0.8333, 0.1868], ["C", 0.5, 1.0, 0.1868], ["C", 0.6667, 0.3333, 0.1868], ["C", 0.8333, 0.6667, 0.1868], ["C", 0.8333, 0.1667, 0.1868], ["Si", 1.0, 0.5, 0.2301], ["Si", 0.1667, 0.8333, 0.2301], ["Si", 0.0, 0.0, 0.2301], ["Si", 0.1667, 0.3333, 0.2301], ["Si", 0.3333, 0.6667, 0.2301], ["Si", 0.3333, 0.1667, 0.2301], ["Si", 0.5, 0.5, 0.2301], ["Si", 0.6667, 0.8333, 0.2301], ["Si", 0.5, 1.0, 0.2301], ["Si", 0.6667, 0.3333, 0.2301], ["Si", 0.8333, 0.6667, 0.2301], ["Si", 0.8333, 0.1667, 0.2301], ["C", 0.1667, 0.6667, 0.2445], ["C", 0.3333, 0.0, 0.2445], ["C", 0.1667, 0.1667, 0.2445], ["C", 0.3333, 0.5, 0.2445], ["C", 0.5, 0.8333, 0.2445], ["C", 0.5, 0.3333, 0.2445], ["C", 0.6667, 0.6667, 0.2445], ["C", 0.8333, 0.0, 0.2445], ["C", 0.6667, 0.1667, 0.2445], ["C", 0.8333, 0.5, 0.2445], ["C", 0.0, 0.8333, 0.2445], ["C", 0.0, 0.3333, 0.2445], ["H", 0.1667, 0.6667, 0.2689], ["H", 0.3333, 0.0, 0.2689], ["H", 0.1667, 0.1667, 0.2689], ["H", 0.3333, 0.5, 0.2689], ["H", 0.5, 0.8333, 0.2689], ["H", 0.5, 0.3333, 0.2689], ["H", 0.6667, 0.6667, 0.2689], ["H", 0.8333, 0.0, 0.2689], ["H", 0.6667, 0.1667, 0.2689], ["H", 0.8333, 0.5, 0.2689], ["H", 0.0, 0.8333, 0.2689], ["H", 0.0, 0.3333, 0.2689], ["La", 0.604, 0.4036, 0.925], ["O", 0.3077, 0.9763, 0.7181], ["O", 0.1321, 0.5853, 0.8406], ["La", 0.3253, 0.9938, 0.9264], ["O", 0.1766, 0.6529, 0.7762], ["Hf", 0.838, 0.8383, 0.9281], ["Hf", 0.6642, 0.0525, 0.9324], ["O", 0.8245, 0.0361, 0.7269], ["O", 0.6724, 0.3304, 0.9636], ["O", 0.1749, 0.3274, 0.812], ["N", 0.8738, 0.8568, 0.8795], ["O", 0.9527, 0.4146, 0.7301], ["O", 0.5049, 0.5131, 0.6638], ["Hf", 0.3347, 0.8207, 0.6897], ["O", 0.0043, 0.7558, 0.846], ["N", 0.3398, 0.6664, 0.6635], ["La", 0.3343, 0.7242, 0.8711], ["N", 0.8373, 0.1748, 0.6675], ["Hf", 0.114, 0.9657, 0.8645], ["O", 0.1724, 0.8228, 0.6647], ["Hf", 0.9988, 0.6735, 0.9345], ["O", 0.6578, 0.1754, 0.7151], ["O", 0.0817, 0.0693, 0.7641], ["O", 0.2563, 0.3688, 0.7292], ["O", 0.0092, 0.515, 0.9629], ["Hf", 0.0358, 0.1211, 0.8063], ["O", 0.3329, 0.5295, 0.9089], ["O", 0.0371, 0.1254, 0.8582], ["O", 0.5051, 0.8498, 0.9147], ["O", 0.8158, 0.0171, 0.9114], ["Hf", 0.8315, 0.3542, 0.6928], ["La", 0.0205, 0.6761, 0.7267], ["O", 0.5866, 0.8785, 0.8478], ["O", 0.6502, 0.6546, 0.9089], ["O", 0.8419, 0.9445, 0.8178], ["O", 0.6828, 0.839, 0.6649], ["O", 0.8207, 0.1628, 0.9632], ["O", 0.4469, 0.2649, 0.7326], ["Hf", 0.1585, 0.4948, 0.935], ["Hf", 0.7985, 0.6596, 0.8644], ["O", 0.5003, 0.5095, 0.962], ["Hf", 0.6507, 0.428, 0.8065], ["O", 0.1421, 0.6409, 0.9088], ["Hf", 0.4984, 0.6713, 0.9343], ["La", 0.3343, 0.3451, 0.847], ["O", 0.3278, 0.1687, 0.9601], ["O", 0.5848, 0.157, 0.9081], ["O", 0.4085, 0.9266, 0.7827], ["La", 0.5402, 0.1163, 0.8505], ["O", 0.2673, 0.6432, 0.7212], ["Hf", 0.8089, 0.9973, 0.8609], ["Hf", 0.4678, 0.1603, 0.696], ["N", 0.897, 0.8169, 0.7162], ["La", 0.819, 0.815, 0.7664], ["O", 0.598, 0.2146, 0.8003], ["Hf", 0.7237, 0.6538, 0.6943], ["Hf", 0.4605, 0.4461, 0.7534], ["Hf", 0.3988, 0.7606, 0.7594], ["La", 0.0466, 0.0855, 0.7108], ["Hf", 0.6832, 0.0005, 0.6919], ["O", 0.67, 0.8357, 0.9614], ["O", 0.7787, 0.1716, 0.8582], ["O", 0.9195, 0.1999, 0.7855], ["O", 0.056, 0.8706, 0.9152], ["N", 0.8346, 0.6738, 0.9583], ["O", 0.8451, 0.5458, 0.8986], ["O", 0.9849, 0.4954, 0.6639], ["O", 0.3323, 0.6533, 0.9637], ["O", 0.2969, 0.9337, 0.8706], ["La", 0.0974, 0.1701, 0.9231], ["O", 0.7846, 0.5149, 0.7083], ["O", 0.6462, 0.3153, 0.6642], ["O", 0.8652, 0.4826, 0.8142], ["O", 0.198, 0.0621, 0.8234], ["O", 0.1867, 0.3417, 0.6651], ["O", 0.5307, 0.5993, 0.7189], ["O", 0.6707, 0.5385, 0.7666], ["O", 0.1628, 0.3413, 0.9634], ["La", 0.3198, 0.0779, 0.773], ["N", 0.6833, 0.6312, 0.8257], ["O", 0.4005, 0.5835, 0.8437], ["O", 0.4062, 0.5853, 0.7785], ["O", 0.8417, 0.6779, 0.659], ["O", 0.5043, 0.0017, 0.9639], ["O", 0.5904, 0.3637, 0.8539], ["O", 0.0323, 0.3374, 0.9071], ["O", 0.5117, 0.8823, 0.7223], ["O", 0.2643, 0.1523, 0.8918], ["Hf", 0.5606, 0.7186, 0.8175], ["O", 0.609, 0.8465, 0.7785], ["La", 0.693, 0.103, 0.7667], ["La", 0.9396, 0.4119, 0.8669], ["La", 0.119, 0.4155, 0.7658], ["O", 0.3304, 0.1639, 0.6646], ["O", 0.1662, 0.8175, 0.9635], ["O", 0.4309, 0.3371, 0.7947], ["Hf", 0.048, 0.6637, 0.8092], ["Hf", 0.3385, 0.5131, 0.6911], ["N", 0.4992, 0.9968, 0.6669], ["O", 0.0048, 0.7649, 0.7754], ["O", 0.9804, 0.9923, 0.9617]]}, "definitions": "The barrier for holes is the channel's valence edge less the insulator's, and that for electrons is the insulator's conduction edge less the channel's. By our own rule, the glass's valence edge passes over one filled level for every 20 anions, which in oxides usually puts it 0.2 to 0.7 eV under the highest, and with nitrogen can put it further. Its conduction edge passes over up to as many empty levels that are spread over fewer than ten atoms.", "run_times": ["r²SCAN and HSE06 on the channel's crystal (8 atoms): 8 s on 16 vCPUs (Intel Xeon).", "melt, quench and vibrations of the glass with PET-MAD, 6 runs (95 atoms): 2,082 to 2,188 s each on 4 vCPUs (AMD EPYC).", "r²SCAN relaxation of the glass in the DFT code, 6 runs (95 atoms): 188 to 1,425 s each on 16 vCPUs (AMD EPYC, Intel Xeon).", "levels of the glass in the DFT code, once with HSE06 and twice with dielectric-dependent PBE0, 6 runs (95 atoms): 432 to 1,003 s each on 16 vCPUs (AMD EPYC, Intel Xeon).", "melt and quench of the insulator on the channel with PET-MAD, 10 runs (269 atoms): 1,125 to 1,647 s each on 16 vCPUs (AMD EPYC).", "r²SCAN relaxation of the stack in the DFT code, 10 runs (365 atoms): 278 to 501 s each on 16 vCPUs (Intel Xeon)."]}